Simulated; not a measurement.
{"material": "amorphous Sb₁₂Se₈₈", "family": "infrared chalcogenide glasses", "design": {"base": "Se", "second": "Sb", "second_percent": 12, "third": null, "third_percent": 0, "fourth": null, "fourth_percent": 0}, "nominal_atomic_percent": {"Sb": 12.0, "Se": 88.0}, "method": "One cell of this glass. A learned potential (a NEP) made a melt of about 100 atoms at 1400 K. The DFT code then cooled it on r²SCAN+rVV10's own forces, from 1200 to 300 K at 14 K/ps under 0.3 GPa, at Γ, with large-core PAW datasets, a cutoff of 300 eV, a smearing of 0.15 eV, steps of 10 fs and a loose convergence of the electrons. It then relaxed the atoms and the volume at 0 K, with its usual datasets. One cell's values scatter about the glass's. The load was chosen to bring six trial glasses near their measured densities when a learned potential cooled them. So fast a quench leaves more disorder than a real glass has, and the composition may really crystallise or unmix. The DFT code calculated the cells in r²SCAN+rVV10 at Γ, without spin. A cell counts as relaxed if no force is over 0.15 eV/Å. A learned potential proposes how the ions follow a strain or a field, and directions in which it slides are pinned. That can leave one cell's modulus a fifth too high. The moduli are Voigt's averages, an upper bound. Neighbours are counted within 0.4 Å of the sum of their covalent radii but not across four-membered rings, and their means are over the atoms. The mean bond length averages each kind of bond's median. The formation energy is from the elements' crystals, in the same build and at the same cutoff but on their own k-meshes, with no correction. The electrons' responses are plain r²SCAN's. ε∞ and the Born charges are by perturbation theory, on a shifted 2×2×2 mesh. The spectrum is the DFT code's, of independent electrons on a 2×2×2 mesh, with the empty bands raised by HSE06's shift. Tauc's line is fitted where α is 100,000 to 400,000 per cm. The index is at 1550 nm, from that spectrum alone. The index leaves out the defects' absorption, below the Tauc gap or under 0.25 eV in r²SCAN. From that cut up to the foot of the range of Tauc's fit, or to 0.2 eV above the cut if that is higher, ε₂ is capped by a curve of Tauc's form, (1 − cut/E)², which is scaled to meet the spectrum there, so that ε₂ falls to zero with no step. That shape is a choice. The cut, and the share of ε₂ that the cap keeps, are the whole glass's. A nearly gapless cell's index can be a fifth from the others'. In plain r²SCAN this cell's gap is 1.18 eV at Γ, but 1.05 eV on the spectrum's mesh, so a gap at Γ overstates its band gap.", "check_against_measurements": "None of these values has been checked against measurements.", "atoms_in_the_cell": {"Sb": 12, "Se": 88}, "density_g_per_cm3": 4.422, "youngs_modulus_gpa": null, "mean_coordination": 2.14, "mean_bond_length_angstrom": 2.451, "formation_energy_ev_per_atom": 0.015, "static_dielectric_constant": 11.213, "refractive_index": 2.762, "tauc_gap_ev": 1.427, "bulk_modulus_gpa": null, "shear_modulus_gpa": null, "electronic_dielectric_constant": 7.823, "hse06_gap_between_levels_at_gamma_ev": 1.709, "failures": [], "structure_relaxed_by_dft": {"cubic_cell_side_angstrom": 14.672, "positions_angstrom": {"Sb": [[10.929, 13.702, 4.544], [3.24, 10.269, 11.076], [12.457, 1.544, 2.037], [4.915, 7.169, 0.099], [5.817, 0.618, 10.971], [7.331, 12.868, 13.504], [11.644, 5.945, 7.003], [13.822, 13.856, 10.128], [4.792, 12.83, 8.327], [6.449, 1.58, 0.614], [8.962, 6.202, 12.008], [14.199, 5.251, 9.495]], "Se": [[12.277, 13.148, 8.093], [8.029, 8.617, 12.727], [4.115, 3.963, 10.086], [7.417, 1.938, 6.117], [0.62, 7.478, 6.542], [3.017, 10.941, 8.557], [12.039, 10.691, 2.097], [3.41, 9.253, 14.17], [13.106, 14.004, 3.226], [1.217, 9.739, 5.789], [0.256, 8.747, 2.21], [11.82, 13.808, 0.03], [0.905, 7.232, 12.368], [9.634, 13.603, 0.971], [5.695, 7.991, 2.412], [2.165, 7.742, 2.981], [13.954, 5.614, 3.47], [11.378, 0.35, 12.697], [11.847, 6.255, 9.618], [2.172, 5.315, 13.009], [7.269, 14.523, 7.223], [13.555, 12.624, 6.154], [7.778, 4.623, 13.719], [13.693, 10.384, 5.328], [6.335, 13.713, 1.138], [2.96, 11.293, 2.491], [9.649, 11.546, 7.753], [2.205, 14.474, 3.903], [8.001, 4.71, 4.011], [10.461, 11.215, 3.777], [7.47, 9.453, 2.038], [11.784, 4.752, 3.894], [9.361, 8.066, 2.261], [7.573, 6.084, 5.878], [3.708, 5.493, 5.423], [0.204, 1.163, 6.789], [11.474, 13.295, 11.12], [2.963, 6.087, 1.442], [9.914, 3.99, 7.157], [12.292, 2.532, 4.472], [9.583, 4.68, 0.598], [3.309, 0.29, 8.579], [5.388, 2.233, 2.956], [2.242, 13.533, 13.009], [6.037, 3.338, 7.364], [4.402, 11.061, 0.524], [0.914, 11.054, 1.547], [3.903, 3.338, 6.277], [5.302, 12.592, 11.966], [4.417, 12.258, 5.769], [11.375, 3.68, 14.142], [7.964, 0.215, 9.448], [1.347, 1.778, 4.714], [13.471, 6.742, 0.056], [6.946, 9.176, 10.626], [3.12, 14.518, 0.212], [10.25, 8.165, 0.093], [7.995, 7.673, 9.062], [13.844, 4.606, 6.98], [5.91, 3.35, 11.48], [7.31, 9.91, 5.32], [7.287, 5.68, 10.129], [5.946, 4.505, 2.799], [0.074, 1.866, 13.85], [12.521, 5.395, 13.021], [11.38, 2.495, 10.167], [1.403, 13.99, 7.475], [0.3, 11.502, 10.602], [2.696, 6.717, 7.237], [9.527, 0.463, 2.767], [2.182, 3.62, 11.359], [14.424, 4.954, 1.296], [4.205, 1.719, 13.902], [7.858, 0.587, 12.59], [10.956, 10.489, 0.059], [13.839, 10.719, 12.504], [14.588, 14.293, 13.219], [13.686, 2.825, 10.438], [10.586, 9.685, 10.675], [10.966, 9.701, 8.311], [7.451, 10.654, 7.552], [11.115, 2.11, 7.868], [0.399, 1.661, 1.517], [4.708, 8.162, 10.637], [1.914, 8.024, 10.369], [8.787, 8.077, 5.399], [12.602, 8.946, 11.56], [4.444, 14.31, 4.684]]}}, "notes_on_the_results": {"why_null": "Values of youngs_modulus_gpa, bulk_modulus_gpa and shear_modulus_gpa that aren't known to be sound are left out."}, "run_times": ["melt and quench on a learned NEP in LAMMPS, and an anneal on PET-MAD-S 1.6, of which only 4 hot melts are used here, 6 runs (100 atoms): 1,004 to 1,063 s each on 4 vCPUs (AMD EPYC).", "r²SCAN+rVV10 dynamics in the DFT code, for one of a quench's four stages, 16 runs (100 atoms): 173 to 246 s each on one H100.", "r²SCAN+rVV10 relaxation, 4 runs (100 atoms): 275 to 659 s each on 8 vCPUs (Intel Xeon).", "r²SCAN optical spectrum and HSE06 levels in the DFT code, 4 runs (100 atoms): 208 to 328 s each on 16 vCPUs (AMD EPYC, Intel Xeon).", "r²SCAN+rVV10 elastic constants in the DFT code, with the ions' moves proposed by the learned potential PET-MAD-S 1.6, 4 runs (100 atoms): 147 to 563 s each on 16 vCPUs (AMD EPYC, Intel Xeon).", "r²SCAN response to a field in the DFT code, 4 runs (100 atoms): 20 to 34 s each on one H100.", "r²SCAN+rVV10 force constants in the DFT code, along moves proposed by the learned potential PET-MAD-S 1.6, 4 runs (100 atoms): 104 to 272 s each on 16 vCPUs (AMD EPYC, Intel Xeon)."]}